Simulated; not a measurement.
{"formula": "La2RhPd", "space_group": "Amm2", "property": "orbital make-up of the electronic states", "method": {"name": "r²SCAN, with Löwdin's projections of the states", "program": "our DFT code", "known_error": "In our tests on 61 crystals, our DFT code and VASP agreed within 0.05 eV on a centre and 1 point on a share nine times in ten, but another choice of orbitals often changes a share by 10 to 60% of itself, and typically moves a centre by 0.1 eV, or by 0.3 for an early metal's d and 0.7 for a metal's p."}, "notes": ["Our DFT code projects the states on free atoms' orbitals, made orthogonal by Löwdin's method, and our own script averages over energy, so counts and shares are approximate.", "A shell's centre is the mean energy of the middle 80% of its filled states, over all its element's atoms, and its marks are the means around their 10% and 90% points. Its count includes its share of the bonds, so a formally empty shell has one too.", "Energies are from the Fermi level, and states are counted down to −12 eV, or −17 for La 5d. A shell may have gaps between its marks, so its centre is a mean and needn't be a level. Weight in a distant band can pull a mark far out, and the centre too.", "Densities of states are of both spins, and are converged to about 5%, except beside narrow peaks and in dips. Those at the Fermi level are averaged over about 0.1 eV, so beside a steep edge they take in its tail.", "The rest of the states lies in shells that aren't named, such as most elements' outer s, or in no orbital, as between the atoms. Most metals' empty p shells aren't projected on, so their neighbours' counts and shares take in part of that weight.", "The d shell of La is wide enough to take in part of the neighbours' states, so its weight in the filled states and at the Fermi level can be too high.", "The f shell of La is empty in the free atom, so its count is mixed in from other states, and its weight in the filled states and at the Fermi level depends much on the projection."], "values": {"filled_shells": {"La 5d": {"electrons_per_atom": 2.1, "centre_eV": -2.26, "lower_mark_eV": -3.9, "upper_mark_eV": -0.4}, "La 4f": {"electrons_per_atom": 0.2, "centre_eV": -2.08, "lower_mark_eV": -3.7, "upper_mark_eV": -0.4}, "Rh 4d": {"electrons_per_atom": 8.4, "centre_eV": -2.23, "lower_mark_eV": -3.4, "upper_mark_eV": -1.5}, "Pd 4d": {"electrons_per_atom": 9.2, "centre_eV": -3.51, "lower_mark_eV": -4.0, "upper_mark_eV": -2.4}}, "states_at_the_fermi_level_per_eV_per_atom": 0.58, "mean_states_per_eV_per_atom_in_ranges_from_the_fermi_level": {"−1.5 to 0 eV": 0.56, "−0.3 to 0 eV": 0.52, "0 to 0.3 eV": 0.69, "0 to 1.5 eV": 0.91}, "shares_at_the_fermi_level_percent": {"La 5d": 61, "Rh 4d": 8, "La 4f": 6, "Pd 4d": 3, "the rest": 23}, "states_at_the_fermi_level_per_eV_per_atom_of_its_element": {"La 5d": 0.7, "La 4f": 0.066, "Rh 4d": 0.17, "Pd 4d": 0.074}}, "structure": {"cell": {"a": 4.426, "b": 3.999, "c": 11.087}, "sites": [["La", "2a", 0, 0, 0], ["La", "2b", 0.5, 0, 0.2752], ["Rh", "2a", 0, 0, 0.7401], ["Pd", "2b", 0.5, 0, 0.5571]], "relaxed_in": "r²SCAN", "starting_structure": "a calculated one from the Open Quantum Materials Database"}, "ground_state": {"method": "r²SCAN", "program": "our DFT code", "energy_above_hull_meV_per_atom": 15, "magnetic_order": "none"}, "notes_on_the_results": {"notes": ["Within 1.5 eV of the Fermi level the density of states, per eV and atom and averaged over about 0.1 eV, is highest (1.28) at the lower end of that range. Within 1.5 eV of the Fermi level it is lowest (0.15) at −0.60 eV.", "The remaining notes are on the crystal's structure and ground state.", "The crystal lies 15 meV per atom above another structure of this formula, one built by analogy with a form of Hf₂RhPd, in space group C2/m."]}, "run_times": {"this_property": ["Our DFT code, r²SCAN single point with density of states (4 atoms, 800 k-points, 4,860-point k-mesh for the density of states): 46 s on 16 vCPUs (Intel Xeon)."]}}